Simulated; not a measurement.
{"formula": "NaBe2F5", "space_group": "C2", "property": "band gap", "method": {"name": "HSE06, without phonons or spin–orbit coupling, but for the values that name the coupling", "program": "dft"}, "notes": ["Coordinates of k are in the reciprocal axes of the conventional cell."], "values": {"band_gap_eV": 9.12, "gap_type": "indirect", "valence_top_at": "zone-boundary point k = (1, 0, 0)", "conduction_bottom_at": "Γ", "least_direct_gap_eV": 9.17, "least_direct_gap_at": "Γ", "band_gap_with_spin_orbit_eV": 9.12}, "structure": {"cell": {"a": 7.686, "b": 4.5, "c": 5.834, "beta": 104.38}, "sites": [["Na", "2a", 0, 0, 0], ["Be", "4c", 0.1804, 0.344, 0.5971], ["F", "2b", 0, 0.5116, 0.5], ["F", "4c", 0.1732, 0.0851, 0.4113], ["F", "4c", 0.2152, 0.2268, 0.8422]], "relaxed_in": "r²SCAN", "starting_structure": "a guess, made by putting other elements into another crystal's structure, and relaxing or resizing it with learned potentials"}, "ground_state": {"method": "r²SCAN", "program": "dft", "energy_above_hull_meV_per_atom": 37, "band_gap_eV": 7.73, "magnetic_order": "none"}, "notes_on_the_results": {"notes": ["Spin–orbit coupling doesn't change the gap in r²SCAN on this structure, and so is taken not to change HSE06's.", "The remaining notes are on the crystal's structure and ground state.", "The crystal's relaxation began in space group P1 with 8 atoms in the primitive cell, and ended within 0.03 Å of the higher symmetry of space group C2."], "on_the_method": {"known_error": "In our tests on 19 halides to which it gave over 6 eV, HSE06 was 2 eV narrower than the measured gap on average."}}, "run_times": {"this_property": ["HSE06 single point with band energies (8 atoms, 60 k-points, bands at 6 k-points): 11 s on 16 vCPUs (Intel Xeon).", "r²SCAN+SOC single point with band energies (8 atoms, 90 k-points, with a search for the band edges over many further k-points): 15 s on 16 vCPUs (Intel Xeon).", "Together these used 6.9 vCPU-minutes.", "Of these, the runs added for a study of the band edges with spin–orbit coupling (methods run: r²SCAN+SOC) used 4.0 vCPU-minutes.", "A calculation may also rest on runs that weren't added for it."]}}